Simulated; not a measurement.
{"formula": "ThCl4", "space_group": "I4_1/a", "property": "band gap", "method": {"name": "HSE06, without phonons or spin–orbit coupling, but for the values that name the coupling", "program": "dft", "known_error": "In our tests on ten ionic halides to which it gave 4 to 6 eV, HSE06 was 1.1 to 2.6 eV narrower than the measured band gap."}, "notes": ["The change that spin–orbit coupling makes to the gap is from HSE06 made self-consistent with it.", "Coordinates of k are in the reciprocal axes of the conventional cell."], "structure": {"origin_choice": 2, "cell": {"a": 6.379, "c": 12.963}, "sites": [["Th", "4a", 0, 0.25, 0.125], ["Cl", "16f", 0.1624, 0.0266, 0.2981]], "relaxed_in": "r²SCAN+rVV10", "starting_structure": "a calculated one from the Materials Project"}, "values": {"band_gap_eV": 5.4, "gap_type": "direct", "valence_top_at": "Γ", "conduction_bottom_at": "Γ", "least_direct_gap_eV": 5.4, "band_gap_with_spin_orbit_eV": 5.36, "gap_type_with_spin_orbit": "indirect", "least_direct_gap_with_spin_orbit_eV": 5.41}, "ground_state": {"method": "r²SCAN+rVV10", "program": "dft", "energy_above_hull_meV_per_atom": 0, "band_gap_eV": 4.18, "band_gap_with_spin_orbit_eV": 4.09, "magnetic_order": "none"}, "notes_on_the_results": {"notes": ["The conduction bands are as low at a point near k = (0.5, 0, 0), to within 0.01 eV."]}, "run_times": {"this_property": ["HSE06 single point with band energies, 2 runs (10 atoms, 16 k-points): 11 s (bands at 1 k-point) and 13 s (bands at 3 k-points) on 16 vCPUs (AMD EPYC).", "HSE06+SOC single point with band energies (10 atoms, 16 k-points, bands at 1 k-point): 65 s on 16 vCPUs (AMD EPYC).", "Together these used 24 vCPU-minutes."]}}